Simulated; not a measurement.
{"formula": "CH8BLiN2O", "space_group": "C2/c", "property": "band gap", "method": {"name": "HSE06, without phonons or spin–orbit coupling, but for the values that name the coupling", "program": "dft"}, "notes": ["HSE06's band edges were sought on its k-mesh, at points where the ground state's bands lie at or near their edges, and where its own levels pointed to a narrower gap. So a place that symmetry doesn't fix is usually taken from those bands, and is only rough.", "Coordinates of k are in the reciprocal axes of the conventional cell."], "structure": {"cell": {"a": 14.417, "b": 5.739, "c": 13.198, "beta": 119.12}, "sites": [["Li", "4e", 0, 0.2176, 0.25], ["Li", "4e", 0, 0.7491, 0.25], ["B", "8f", 0.1364, 0.4756, 0.3779], ["C", "8f", 0.103, -0.0057, 0.6343], ["O", "8f", 0.0437, 0.0145, 0.6788], ["N", "8f", 0.1204, 0.1746, 0.5811], ["N", "8f", 0.1501, 0.2111, 0.1377], ["H", "8f", 0.0512, 0.5007, 0.3769], ["H", "8f", 0.0727, 0.3147, 0.5618], ["H", "8f", 0.1362, 0.4131, 0.7985], ["H", "8f", 0.1491, 0.2697, 0.3648], ["H", "8f", 0.1585, 0.3235, 0.2005], ["H", "8f", 0.1647, 0.1592, 0.5412], ["H", "8f", 0.2083, 0.4592, 0.9704], ["H", "8f", 0.2054, 0.2177, 0.1115]], "relaxed_in": "r²SCAN+rVV10", "starting_structure": "a calculated one from the Materials Cloud three-dimensional crystals database, as copied in the data set Massive Atomic Diversity"}, "values": {"band_gap_eV": 7.13, "gap_type": "indirect", "valence_top_at": "near k = (0, 0.59, 0)", "conduction_bottom_at": "near k = (0.63, 0, −0.47)", "least_direct_gap_eV": 7.2, "least_direct_gap_at": "near k = (0.63, 0, −0.47)", "band_gap_with_spin_orbit_eV": 7.13}, "ground_state": {"method": "r²SCAN+rVV10", "program": "dft", "energy_above_hull_meV_per_atom": 270, "band_gap_eV": 6.06, "magnetic_order": "none"}, "notes_on_the_results": {"notes": ["Spin–orbit coupling doesn't change the gap in r²SCAN on this structure, and so is taken not to change HSE06's."], "on_the_method": {"known_error": "In our tests on 19 crystals other than halides to which it gave over 6 eV, HSE06 missed the measured gap, mostly an edge of absorption, by 0.65 eV on average, and was usually too narrow."}}, "run_times": {"this_property": ["HSE06 single point with band energies (56 atoms, 15 k-points, bands at 7 k-points): 28 s on 16 vCPUs (AMD EPYC).", "r²SCAN single point, 2 runs (56 atoms): 7 s (24 k-points) and 15 s (100 k-points) on 16 vCPUs (AMD EPYC).", "r²SCAN single point with band energies, 3 runs (56 atoms, 24 k-points): from 9 s (bands at 20 k-points) to 14 s (bands at 65 k-points) on 16 vCPUs (AMD EPYC), summing to 35 s.", "r²SCAN+SOC single point with band energies (56 atoms, 24 k-points, with a search for the band edges over many further k-points): 25 s on 16 vCPUs (AMD EPYC).", "Together these used 29 vCPU-minutes.", "Of these, the runs added for a study of the band edges with spin–orbit coupling (methods run: r²SCAN, r²SCAN+SOC) used 22 vCPU-minutes.", "A calculation may also rest on runs that weren't added for it."]}}